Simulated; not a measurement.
{"formula": "BiZrTaO6", "space_group": "P-31c", "property": "effective masses", "method": {"name": "r²SCAN without spin–orbit coupling or phonons, as the bare bands' conductivity masses, averaged over each edge's carriers at 300 K", "program": "The DFT code and BoltzTraP2 26.3.1", "known_error": "Without spin–orbit coupling, masses in compounds of Tl, Pb, Bi, Po or At can be far off, and in our tests on two lead chalcogenides were about four times the measured ones or more."}, "notes": ["A carrier's mass is the harmonic mean over directions.", "The distance to the next band is the least at one k-point, among the states within 0.1 eV of the edge.", "Spin–orbit coupling on its heavy atoms can change the masses markedly.", "The remaining notes are on the crystal's structure and ground state.", "With spin–orbit coupling a gap in r²SCAN is usually too narrow, so it needn't be nearer the real one than the gap without."], "values": {"electron_mass_mₑ": 0.85, "electron_masses_by_direction_mₑ": {"in the ab plane": 1.1, "along c": 0.58}, "electron_density_of_states_mass_mₑ": 2.1, "effective_density_of_conduction_states_at_300_K_per_cm3": 7.8e+19, "conduction_bottom_at": "M", "distance_to_the_next_conduction_band_eV": 0.23, "hole_mass_mₑ": 0.59, "hole_masses_by_direction_mₑ": {"in the ab plane": 0.58, "along c": 0.63}, "hole_density_of_states_mass_mₑ": 0.58, "effective_density_of_valence_states_at_300_K_per_cm3": 1.1e+19, "valence_top_at": "Γ", "distance_to_the_next_valence_band_eV": 1.14}, "structure": {"cell": {"a": 5.421, "c": 9.769}, "sites": [["Bi", "2b", 0, 0, 0], ["Zr", "2c", "1/3", "2/3", 0.25], ["Ta", "2d", "2/3", "1/3", 0.25], ["O", "12i", 0.0146, 0.3706, 0.639]], "relaxed_in": "r²SCAN", "starting_structure": "a calculated one from the Alexandria database"}, "ground_state": {"method": "r²SCAN", "program": "dft", "energy_above_hull_meV_per_atom": 77, "magnetic_order": "none"}, "notes_on_the_results": {"notes": ["The remaining notes are on the crystal's structure and ground state.", "Without spin–orbit coupling, a wide gap in r²SCAN of an oxide of Bi is typically within about 10% of the measured edge of absorption."]}, "run_times": {"this_property": ["r²SCAN single point with band energies (18 atoms, 48 k-points, bands at 40 k-points): 12 s on 4 vCPUs (AMD EPYC).", "r²SCAN single point with band energies, 4 runs (18 atoms, 48 k-points): from 13 s (bands at 188 k-points) to 20 s (bands at 204 k-points) on 16 vCPUs (AMD EPYC), summing to 71 s.", "BoltzTraP2, band interpolation and Boltzmann transport (18 atoms, 4 bands, 392 irreducible k-points): 8 s on 4 vCPUs (AMD EPYC).", "Together these used 20 vCPU-minutes."]}}